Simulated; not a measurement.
{"formula": "MnNiRuZn", "space_group": "P4mm", "property": "Bader charges", "method": {"name": "r²SCAN, with Bader's analysis of the density", "program": "our DFT code", "known_error": "In our tests on over 100 crystals, our DFT code's and VASP's mean charges of an element differed by 0.01 e in the median, and by about 0.3 e at most, in perchlorates, where our DFT code's match a calculation with all the electrons."}, "notes": ["A Bader charge is not an oxidation state: in a salt it's usually smaller, and in an alloy it also counts how the atoms share the space.", "Our own script averages the atoms' charges, and gives any maximum of the density on a bond between two like atoms of a non-metal or metalloid to those atoms.", "Electrons between the atoms, as in an electride, count as an atom's unless the density has a maximum there.", "The remaining notes are on the crystal's structure and ground state.", "r²SCAN can give a metal moments that are too large, or that the real one lacks, and can choose the wrong order."], "values": {"mean_charges_e": {"Mn": 0.66, "Ni": -0.36, "Ru": -0.53, "Zn": 0.23}, "mean_basin_volumes_Å3": {"Mn": 10.2, "Ni": 12.7, "Ru": 16.3, "Zn": 11.3}}, "structure": {"cell": {"a": 2.93, "c": 5.877}, "sites": [["Mn", "1a", 0, 0, 0], ["Ni", "1b", 0.5, 0.5, 0.243], ["Ru", "1b", 0.5, 0.5, 0.7521], ["Zn", "1a", 0, 0, 0.4764]], "relaxed_in": "r²SCAN", "starting_structure": "a calculated one from the Alexandria database"}, "ground_state": {"method": "r²SCAN", "program": "our DFT code", "energy_above_hull_meV_per_atom": 47, "magnetic_order": "ferromagnetic"}, "run_times": {"this_property": ["Our DFT code, r²SCAN single point with Bader charges (4 atoms, 4,096 k-points, spin-polarised): 2.3 min on 4 vCPUs (AMD EPYC)."]}}